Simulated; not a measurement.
{"material": "amorphous SiO₂/largely crystalline HfO₂ with an oxide layer of 50% Gd and 50% Yb", "family": "dipole layers between amorphous silica and largely crystalline hafnia", "design": {"dopant": "Gd", "codopant": "Yb", "share": 50}, "added_cations_1e14_per_cm2": {"Gd": 3.63, "Yb": 3.63}, "method": "Learned potentials made this structure. NEP89 quenched the two films, and PET-MAD relaxed them, and then, with every mass set to 25 u, melted the middle of the stack at 5000 K, held it at 3200 K for 4.5 ps, cooled it to 1400 K in 9 ps and then to 100 K, and relaxed it. r²SCAN in VASP at 420 eV (PAW, Γ point, dipole correction) then relaxed it for up to 12 steps, towards 0.12 eV/Å. Atoms tagged 0 stayed where the potentials put them, and those tagged 2 moved as one body. A threshold shift is the vacuum step of a blank, which is the same stack with a layer of HfO₂, less this stack's. The learned potential is poor for open 4f shells, so it melted Y in place of Gd, and only the DFT relaxation tells the two apart. There Gd is trivalent, with its 4f electrons held in the core, so their levels are left out of the gap. The learned potential is poor for open 4f shells, so it melted Lu in place of Yb, and only the DFT relaxation tells the two apart. There Yb is trivalent, with its 4f electrons held in the core, so their levels are left out of the gap. Our DFT code has no PAW file of Eu, Gd or Yb with 4f in the core, so VASP calculated these cells. The undoped ones are our DFT code's.", "check_against_measurements": "This method missed its check: for six elements, differences between mean shifts were 0.32 V off, where 0.25 was allowed and predicting no change gives 0.44. That supports a large change's direction, and not its size. The other quantities are unchecked. Measured with Gd alone, in other stacks: about −0.35 V from a cap of unknown dose, though +0.11 V without the gate's silicon overlayer (Caraveo-Frescas et al., Applied Physics Letters, 2012). No measured shift was compared for Yb.", "limits": "There is no silicon channel, gate metal or fixed charge, and the layer was put at the interface by hand. The potentials have no explicit long-range electrostatics. PET-MAD's energies favour large dipoles more than r²SCAN's do, so it probably exaggerates differences between layers. The slab's free faces can set its gap. The melt's height is fixed by an assumed volume for each oxide, which the added thickness mostly repeats.", "note": "This is one small glass. Its step scatters from glass to glass by 0.6 to 1.2 V, depending on the layer, so only the mean of many is a prediction. A state's shares are of its weight inside VASP's PAW spheres, and another division would give other shares.", "zero_of_the_shifts": "The blank only adds HfO₂ to HfO₂, which should shift nothing, yet its vacuum step lies 0.26 ± 0.05 V from that of the stack with no layer, for an unknown cause. So the zero of these shifts is unsure by about that much, and those from the blank were mostly more negative than the measured ones.", "threshold_shift_of_all_cells_V": {"mean": -0.424, "standard_error": 0.083, "cells": 128, "mean_from_the_stack_with_no_layer": -0.159}, "r2SCAN": {"vacuum_step_hafnia_less_silica_eV": -0.544, "slab_gap_eV": 4.464, "highest_filled_state_shares": {"Si": 0.0, "O": 0.95, "Hf": 0.0, "Yb": 0.02, "Gd": 0.03}, "lowest_empty_state_shares": {"Si": 0.01, "O": 0.16, "Hf": 0.66, "Yb": 0.03, "Gd": 0.14}, "threshold_shift_V": -1.431, "largest_force_left_eV_per_angstrom": 0.356, "dopants": {"Gd": {"effective_coordination_number": 5.72, "oxygen_bond_angstrom": 2.342, "share_of_its_oxygens_on_Si": 0.48, "share_of_its_oxygens_on_Hf": 0.57}, "Yb": {"effective_coordination_number": 5.19, "oxygen_bond_angstrom": 2.208, "share_of_its_oxygens_on_Si": 0.57, "share_of_its_oxygens_on_Hf": 0.43}}, "Si_O_Si_bridges": 40, "oxygens_on_one_Si": 16, "O_O_bonds": 0}, "structure_from_the_learned_potentials": {"cell_angstrom": [10.5, 10.5, 29.0], "elements": "Si Si O O O Si O Si Si O O Si O O Si O O O O O O Si O O Si Si Si Si O O O Si O O O O Si O Si O O O O O Si O O O Si O O Si O Si O O Si O O O Si O Si O O O O O Si O Si O O O O Hf O Hf O Hf O O Hf O Hf Hf O O Hf O O O Hf O Hf O Hf O O O Hf O Hf O Hf Hf O Hf O O O O O O O O O O O O Hf O O O O Hf Hf O O Hf O O O Hf Hf Hf O Hf O O Hf O O O O O O O O O Yb Gd Yb O O O Gd Gd Yb Yb O O Gd O", "tags": "01101100010001111011011010111101100111011111110010010011101000001100010021211111222212222112121221111122111221211121212122121212122221222111221111111111111111111111", "positions_angstrom": [[5.265, 9.789, 6.255], [7.552, 5.748, 9.344], [8.124, 3.248, 13.398], [4.364, 3.748, 6.66], [6.86, 2.508, 10.712], [1.502, 6.342, 12.305], [2.082, 4.79, 7.31], [4.171, 7.804, 8.268], [0.012, 1.104, 6.982], [3.204, 9.461, 11.903], [4.382, 6.175, 7.988], [0.307, 8.926, 5.99], [2.952, 1.602, 7.465], [9.085, 0.752, 14.781], [8.67, 9.348, 10.964], [7.225, 0.707, 12.854], [7.075, 6.366, 13.204], [5.263, 8.869, 7.633], [10.051, 3.421, 11.422], [9.412, 9.903, 12.335], [6.665, 4.502, 8.781], [3.854, 8.066, 11.39], [1.799, 2.94, 9.244], [0.81, 10.486, 6.094], [8.39, 10.336, 13.654], [8.231, 9.89, 6.227], [9.605, 3.682, 13.014], [6.621, 7.107, 11.865], [9.801, 5.265, 13.345], [2.988, 1.59, 12.332], [0.596, 0.721, 8.48], [6.758, 1.003, 11.321], [4.7, 0.757, 14.312], [3.448, 6.298, 5.619], [4.139, 8.991, 5.329], [7.867, 8.137, 11.682], [3.61, 0.407, 11.338], [4.646, 3.967, 10.683], [2.056, 1.378, 8.798], [0.981, 5.502, 10.932], [9.414, 8.544, 9.761], [7.924, 8.94, 14.334], [6.494, 6.512, 10.338], [2.589, 8.741, 16.342], [10.17, 4.684, 10.397], [5.188, 0.578, 11.185], [1.498, 8.148, 5.199], [10.365, 4.466, 8.787], [3.458, 1.678, 13.958], [6.758, 9.815, 5.569], [2.825, 8.132, 7.41], [5.843, 3.398, 9.759], [8.307, 6.558, 8.08], [2.994, 7.885, 5.802], [4.061, 8.178, 9.8], [2.841, 0.605, 9.94], [3.764, 7.632, 16.361], [8.932, 0.849, 6.619], [0.659, 7.566, 12.806], [9.318, 9.075, 5.301], [3.603, 5.219, 6.88], [0.397, 2.699, 6.872], [4.455, 2.186, 7.267], [5.073, 0.924, 6.43], [1.994, 5.18, 13.314], [8.749, 5.453, 10.423], [5.297, 2.321, 8.666], [10.45, 8.149, 7.409], [1.056, 3.74, 7.98], [5.258, 7.913, 12.146], [9.045, 8.014, 8.238], [8.076, 9.159, 7.66], [2.07, 5.602, 23.741], [0.39, 9.832, 18.083], [9.065, 5.602, 23.738], [7.317, 5.858, 19.625], [2.126, 7.022, 19.89], [2.006, 3.259, 18.331], [3.961, 4.501, 17.974], [7.363, 0.598, 19.628], [9.058, 2.793, 23.797], [2.064, 0.352, 23.747], [0.316, 1.644, 23.375], [0.32, 0.39, 21.791], [5.628, 3.124, 18.372], [9.072, 9.481, 22.278], [9.07, 0.353, 23.749], [0.316, 3.116, 21.989], [3.817, 6.892, 23.373], [6.021, 4.932, 15.511], [5.638, 9.72, 20.177], [5.567, 8.042, 23.8], [3.831, 5.82, 19.655], [5.563, 0.352, 23.733], [1.96, 8.517, 18.432], [7.325, 0.385, 21.791], [2.068, 4.23, 22.27], [9.042, 4.491, 20.103], [2.151, 4.488, 20.02], [2.043, 9.753, 20.113], [4.05, 4.339, 15.769], [5.555, 6.993, 19.88], [9.063, 4.227, 22.271], [7.303, 5.638, 21.791], [0.307, 5.944, 19.646], [3.725, 0.68, 19.745], [3.926, 9.776, 18.3], [5.56, 4.232, 22.274], [2.07, 2.794, 23.798], [3.792, 7.217, 17.987], [2.067, 8.044, 23.799], [0.356, 2.004, 17.89], [0.434, 7.254, 18.034], [7.362, 1.984, 17.97], [7.322, 8.362, 21.988], [9.098, 1.79, 19.806], [5.563, 5.6, 23.752], [9.072, 9.769, 20.082], [3.805, 0.383, 21.786], [7.279, 4.443, 18.175], [5.568, 9.473, 22.27], [5.56, 2.792, 23.798], [9.027, 6.984, 19.784], [3.818, 8.358, 21.98], [7.23, 9.752, 18.131], [3.812, 1.643, 23.367], [9.05, 3.267, 18.372], [3.814, 3.106, 21.972], [5.504, 4.452, 20.092], [7.317, 6.891, 23.375], [0.32, 8.362, 21.978], [0.322, 5.639, 21.786], [7.31, 3.112, 21.979], [0.292, 0.636, 19.635], [0.32, 6.896, 23.369], [2.069, 9.48, 22.272], [3.822, 5.635, 21.789], [5.659, 8.5, 18.513], [5.215, 2.648, 16.342], [3.59, 1.863, 18.036], [7.313, 1.646, 23.369], [9.072, 8.042, 23.801], [1.973, 1.804, 19.91], [7.178, 7.176, 17.88], [3.613, 6.311, 15.496], [2.959, 6.782, 11.671], [3.789, 3.297, 13.935], [7.688, 0.007, 10.406], [0.268, 4.567, 18.166], [9.235, 3.417, 16.243], [2.988, 3.881, 11.94], [3.997, 0.336, 16.328], [9.177, 7.323, 13.438], [9.123, 6.655, 15.511], [0.258, 3.061, 14.001], [5.208, 8.419, 16.26], [0.196, 5.026, 15.457], [7.244, 3.028, 15.293], [0.234, 1.735, 15.618], [9.084, 8.468, 18.266], [2.047, 3.79, 16.288], [5.544, 1.713, 19.8], [6.946, 6.925, 15.512], [2.326, 1.223, 15.047]]}, "structure_after_r2SCAN": {"cell_angstrom": [10.5, 10.5, 29.0], "elements": "Si Si O O O Si O Si Si O O Si O O Si O O O O O O Si O O Si Si Si Si O O O Si O O O O Si O Si O O O O O Si O O O Si O O Si O Si O O Si O O O Si O Si O O O O O Si O Si O O O O Hf O Hf O Hf O O Hf O Hf Hf O O Hf O O O Hf O Hf O Hf O O O Hf O Hf O Hf Hf O Hf O O O O O O O O O O O O Hf O O O O Hf Hf O O Hf O O O Hf Hf Hf O Hf O O Hf O O O O O O O O O Yb Gd Yb O O O Gd Gd Yb Yb O O Gd O", "tags": "01101100010001111011011010111101100111011111110010010011101000001100010021211111222212222112121221111122111221211121212122121212122221222111221111111111111111111111", "positions_angstrom": [[5.265, 9.789, 6.255], [7.54, 5.757, 9.32], [8.216, 3.189, 13.207], [4.364, 3.748, 6.66], [6.806, 2.534, 10.714], [1.517, 6.37, 12.303], [2.082, 4.79, 7.31], [4.171, 7.804, 8.268], [0.012, 1.104, 6.982], [3.217, 9.425, 11.862], [4.382, 6.175, 7.988], [0.307, 8.926, 5.99], [2.952, 1.602, 7.465], [9.076, 0.793, 14.625], [8.695, 9.388, 10.892], [7.21, 0.7, 12.781], [7.171, 6.309, 13.045], [5.263, 8.869, 7.633], [10.152, 3.487, 11.356], [9.462, 9.979, 12.219], [6.665, 4.502, 8.781], [3.884, 8.033, 11.389], [1.811, 2.938, 9.259], [0.81, 10.486, 6.094], [8.423, 10.329, 13.515], [8.231, 9.89, 6.227], [9.697, 3.684, 12.956], [6.663, 7.145, 11.784], [9.809, 5.247, 13.443], [2.927, 1.528, 12.085], [0.596, 0.721, 8.48], [6.744, 1.002, 11.239], [4.7, 0.59, 13.886], [3.448, 6.298, 5.619], [4.139, 8.991, 5.329], [7.882, 8.202, 11.639], [3.631, 0.326, 11.195], [4.561, 3.974, 10.619], [2.056, 1.378, 8.798], [0.937, 5.638, 10.892], [9.45, 8.549, 9.734], [7.995, 8.961, 14.221], [6.492, 6.583, 10.258], [2.589, 8.363, 15.948], [10.169, 4.759, 10.368], [5.208, 0.498, 11.02], [1.498, 8.148, 5.199], [10.365, 4.466, 8.787], [3.44, 1.527, 13.68], [6.758, 9.815, 5.569], [2.825, 8.132, 7.41], [5.803, 3.418, 9.752], [8.307, 6.558, 8.08], [2.994, 7.885, 5.802], [4.094, 8.147, 9.803], [2.872, 0.462, 9.792], [3.838, 7.358, 16.01], [8.932, 0.849, 6.619], [0.669, 7.583, 12.835], [9.318, 9.075, 5.301], [3.603, 5.219, 6.88], [0.397, 2.699, 6.872], [4.455, 2.186, 7.267], [5.073, 0.924, 6.43], [1.975, 5.155, 13.256], [8.724, 5.474, 10.413], [5.297, 2.321, 8.666], [10.45, 8.149, 7.409], [1.056, 3.74, 7.98], [5.287, 7.888, 12.154], [9.045, 8.014, 8.238], [8.076, 9.159, 7.66], [2.111, 5.285, 23.349], [0.386, 9.388, 17.696], [9.106, 5.285, 23.345], [7.347, 5.551, 19.27], [2.154, 6.709, 19.492], [2.046, 2.894, 18.073], [4.046, 4.175, 17.661], [7.448, 0.204, 19.236], [9.1, 2.476, 23.405], [2.105, 0.035, 23.355], [0.358, 1.327, 22.983], [0.362, 0.073, 21.399], [5.697, 2.789, 18.062], [9.113, 9.164, 21.885], [9.111, 0.036, 23.356], [0.357, 2.8, 21.596], [3.859, 6.575, 22.981], [6.106, 4.471, 15.278], [5.7, 9.394, 19.803], [5.608, 7.725, 23.408], [3.885, 5.516, 19.298], [5.604, 0.035, 23.341], [1.989, 8.175, 18.024], [7.366, 0.068, 21.399], [2.109, 3.913, 21.878], [9.081, 4.189, 19.764], [2.213, 4.172, 19.677], [2.058, 9.415, 19.719], [4.134, 4.02, 15.544], [5.566, 6.677, 19.564], [9.104, 3.91, 21.879], [7.344, 5.321, 21.399], [0.361, 5.633, 19.282], [3.725, 0.348, 19.38], [3.924, 9.432, 17.956], [5.602, 3.915, 21.882], [2.111, 2.477, 23.406], [3.863, 6.892, 17.617], [2.109, 7.727, 23.407], [0.396, 1.652, 17.587], [0.618, 6.749, 17.47], [7.428, 1.648, 17.592], [7.363, 8.046, 21.596], [9.132, 1.446, 19.457], [5.604, 5.283, 23.36], [9.109, 9.441, 19.699], [3.846, 0.066, 21.394], [7.328, 4.096, 17.885], [5.609, 9.156, 21.878], [5.601, 2.475, 23.406], [9.1, 6.643, 19.185], [3.86, 8.042, 21.588], [7.278, 9.37, 17.735], [3.854, 1.326, 22.975], [9.083, 2.94, 18.085], [3.856, 2.789, 21.58], [5.542, 4.127, 19.738], [7.358, 6.574, 22.983], [0.362, 8.046, 21.586], [0.363, 5.322, 21.394], [7.351, 2.795, 21.586], [0.283, 0.224, 19.258], [0.361, 6.579, 22.977], [2.11, 9.163, 21.88], [3.863, 5.318, 21.397], [5.678, 8.19, 18.19], [5.216, 2.255, 16.044], [3.593, 1.544, 17.719], [7.354, 1.329, 22.977], [9.114, 7.725, 23.408], [1.976, 1.447, 19.589], [7.066, 6.783, 17.55], [3.972, 6.02, 15.157], [2.978, 6.772, 11.682], [3.727, 3.142, 13.718], [7.718, 0.047, 10.323], [0.309, 4.196, 17.895], [9.317, 3.257, 16.002], [2.842, 3.838, 11.812], [4.15, 0.078, 15.965], [9.197, 7.316, 13.469], [9.048, 6.764, 15.593], [0.411, 2.975, 13.77], [5.236, 8.231, 15.931], [0.266, 5.008, 15.576], [7.359, 2.554, 15.032], [0.368, 1.659, 15.357], [9.123, 7.947, 17.484], [2.08, 3.514, 16.059], [5.588, 1.342, 19.401], [6.752, 6.511, 15.277], [2.377, 0.981, 14.786]]}, "run_times": ["melt and quench of 2 cells with the learned potential PET-MAD, 64 runs (164 atoms): 2,868 to 4,470 s each on 4 vCPUs (AMD EPYC, Intel Xeon).", "r²SCAN relaxation in VASP, 128 runs (164 atoms): 917 to 5,126 s each on 16 vCPUs (AMD EPYC, Intel Xeon).", "HSE06 single point in VASP, 4 runs (164 atoms): 1,371 to 2,022 s each on 16 vCPUs (AMD EPYC, Intel Xeon)."]}